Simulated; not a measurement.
{"what": "The passage of one Ag atom through monolayer h-BN with a 21.8° tilt boundary of pentagons and heptagons, with B–B bonds.", "series": ["Metals through monolayer h-BN with a 21.8° tilt boundary of pentagons and heptagons, with B–B bonds (the metal changes)", "Ag through openings in monolayer h-BN (the opening changes)"], "method": "Plane-wave PAW DFT in our DFT code, with a smooth cutoff about 510 eV, Gaussian smearing of 0.01 eV, a dipole correction and a search for lower electronic states at each minimum and top. Structures, and every value that names no other method, are from r²SCAN+rVV10 on Γ alone, at its own lattice constant. The values of HSE06+rVV10, rev-vdW-DF2, RPBE are single points at those structures, and not their own minima or saddles. HSE06's rVV10 has our DFT code's own fitted damping. RPBE has no dispersion. The periodic cell is neutral, with one guest, and the sheet free-standing, with no substrate, metal film or field. Energies are static, with no zero-point or thermal terms, and with collinear spin and no spin–orbit coupling.", "search": "The learned potential PET-MAD-S 1.6 proposed the structures: it dropped the atom on up to ten spots of each face (or of one, where they're alike) and put it at 16 random places in the sheet, all within 2.3 Å of the defect's middle, and relaxed 14 ways through, of which 2 had their minima relaxed in DFT. The minima and tops given here were then relaxed in r²SCAN+rVV10, with every atom free and the cell fixed, the tops by a climbing elastic band. The atom was also dropped into the widest channel in r²SCAN+rVV10 itself. The path is the lowest over all those hops, which may be joined through copies by symmetry. Hops that looked far lower than the highest weren't climbed. No path was tried on which the atom stays behind in place of one of the sheet's, so a lower route may exist.", "lab_check": "The barriers are unchecked, as we found no measured one for a metal's passage through a known opening. Against related measurements, mostly on supported sheets or bulk crystals, r²SCAN+rVV10 missed two of our marks. Taking a top under the free atom's energy plus 0.3 eV as passable, it gave 4 of 5 reported outcomes (3 of them inferred with DFT's help), but not the only one that was blocked, Au at bilayer silica. For K on graphene it gave a binding 46% (0.46 eV) stronger, and a height just over 7% lower, than those on graphite, against marks of 25% and 7%. It met our marks on 6 bond lengths in graphene's holes (1.2% off on average; 4 are EXAFS fits of N-doped carbon powders) and on adatoms' sites and magnetism (5 of 6 right, but not Co's site).", "known_errors": "The search can miss a lower path or minimum. A second one, with other random starts and twice the effort, moved 5 of 58 random cases' barriers by over 0.1 eV: one down by 0.4 eV (53%), and four up by 8 to 14%. Another learned potential led DFT to a barrier over 0.1 eV lower in 2 of 27 (by 4 to 5%), and to such a deeper minimum in 1 of 28 (by 7% of its binding). Cells about twice as large moved 10 barriers by 0.05 eV on average (1.5% of their mean, but 45% of the smallest), and their binding energies by up to 7%, though the cases that depend most on the k-mesh weren't among them. In 4 cases VASP, on the same structures, differed by up to 0.02 eV in the barrier (at most 8%) and up to 0.13 eV in the binding energy (29% of that one).", "definitions": "A minimum counts if the guest has pulled none of the sheet's atoms from its place and lies within 3.1 Å of the defect's axis, or else only where no other was found. A landing is the lowest such one that an atom dropped from that side relaxed into, which can lie within the sheet, or at which the proposed paths stopped at over 0.5 Å from the middle on that side, if the way from there has the same top. A barrier is the path's top over that landing, so it leaves out the energy to get away again afterwards. The binding energy is the free atom's and the empty sheet's, less that of the deepest minimum that counts, which needn't lie on the path. A height is over the sheet's middle plane, as that lies about the atom. The solid metal is fcc Ag.", "empty_sheet": {"cell": "B48N48", "unstrained_lattice_constant_A": 2.499, "faces_are_alike": false, "widest_straight_channel_radius_to_the_nuclei_A": 1.59, "buckling_A": 2.13, "cell_moment_muB": {"r²SCAN+rVV10": 0.0, "HSE06+rVV10": 0.0, "rev-vdW-DF2": 0.0, "RPBE": 0.0}, "highest_filled_and_lowest_empty_level_from_the_upper_vacuum_eV": {"r²SCAN+rVV10": [-5.38, -2.05], "HSE06+rVV10": [-5.95, -1.81]}, "about": "The cell holds two opposed boundaries, 9.7 Å apart, and its sides were relaxed before the guest came. The second has the other element's like bonds, and the levels can be its."}, "free_atom_moment_muB": {"r²SCAN+rVV10": 1.0, "HSE06+rVV10": 1.0, "rev-vdW-DF2": 1.0, "RPBE": 1.0}, "energies": {"barrier_from_above_eV": {"r²SCAN+rVV10": 5.45, "HSE06+rVV10": 5.85, "rev-vdW-DF2": 5.47, "RPBE": 5.54}, "barrier_from_below_eV": {"r²SCAN+rVV10": 5.21, "HSE06+rVV10": 5.63, "rev-vdW-DF2": 5.16, "RPBE": 5.11}, "binding_energy_eV": {"r²SCAN+rVV10": 0.71, "HSE06+rVV10": 0.52, "rev-vdW-DF2": 0.63, "RPBE": 0.22}, "top_over_the_free_atom_eV": {"r²SCAN+rVV10": 4.74, "HSE06+rVV10": 5.33, "rev-vdW-DF2": 4.84, "RPBE": 5.32}, "deepest_minimum_over_the_solid_metal_eV": {"r²SCAN+rVV10": 2.45}, "top_over_the_solid_metal_eV": {"r²SCAN+rVV10": 7.9}, "deepest_minimum_over_an_adatom_on_the_perfect_sheet_eV": {"r²SCAN+rVV10": -0.42, "HSE06+rVV10": -0.34, "rev-vdW-DF2": -0.45, "RPBE": -0.44}, "top_over_an_adatom_on_the_perfect_sheet_eV": {"r²SCAN+rVV10": 5.03, "HSE06+rVV10": 5.51, "rev-vdW-DF2": 5.02, "RPBE": 5.1}}, "agreement": {"barrier_from_above": "The 4 functionals span 0.40 eV (7% of r²SCAN+rVV10's value), and agree on the sign.", "binding_energy": "The 4 functionals span 0.49 eV (69% of r²SCAN+rVV10's value), and agree on the sign.", "top_over_the_free_atom": "The 4 functionals span 0.59 eV (12% of r²SCAN+rVV10's value), and agree on the sign."}, "rates": {"about": "log₁₀ of the passages a second of an atom at the upper landing, by Arrhenius's law with an assumed, and not calculated, attempt frequency of 10¹³ per second. It leaves out getting away on the far side, and the atom's leaving by easier ways.", "at_100_C": {"r²SCAN+rVV10": -60.6, "HSE06+rVV10": -66.0, "rev-vdW-DF2": -60.9, "RPBE": -61.8, "spread_in_decades": 5.4}, "at_400_C": {"r²SCAN+rVV10": -27.8, "HSE06+rVV10": -30.8, "rev-vdW-DF2": -28.0, "RPBE": -28.5, "spread_in_decades": 3.0}}, "landing_from_above": {"height_A": 2.43, "nearest_neighbours_A": {"B": [2.41, 2.41]}, "guest_hirshfeld_moment_muB": 0.64, "guest_bader_charge_e": 0.03, "largest_move_of_a_sheet_atom_A": 0.12, "cell_moment_muB": {"r²SCAN+rVV10": 1.0, "HSE06+rVV10": 1.0, "rev-vdW-DF2": 1.0, "RPBE": 1.0}, "highest_filled_and_lowest_empty_level_from_the_upper_vacuum_eV": {"r²SCAN+rVV10": [-4.35, -3.43], "HSE06+rVV10": [-4.42, -3.16]}}, "landing_from_below": {"height_A": -2.36, "nearest_neighbours_A": {"B": [2.59, 2.59]}, "guest_hirshfeld_moment_muB": 0.75, "guest_bader_charge_e": 0.04, "largest_move_of_a_sheet_atom_A": 0.07, "cell_moment_muB": {"r²SCAN+rVV10": 1.0, "HSE06+rVV10": 1.0, "rev-vdW-DF2": 1.0, "RPBE": 1.0}, "highest_filled_and_lowest_empty_level_from_the_upper_vacuum_eV": {"r²SCAN+rVV10": [-4.34, -3.27], "HSE06+rVV10": [-4.41, -3.03]}}, "top_of_the_path": {"height_A": -0.33, "nearest_neighbours_A": {"N": [2.01], "B": [2.02, 2.05, 2.16]}, "guest_hirshfeld_moment_muB": 0.17, "guest_bader_charge_e": 0.02, "sheet_bonds_opened": ["B–B from 1.66 to 2.57 Å", "B–N from 1.52 to 3.44 Å"], "largest_move_of_a_sheet_atom_A": 1.82, "cell_moment_muB": {"r²SCAN+rVV10": 1.0, "HSE06+rVV10": 1.0, "rev-vdW-DF2": 1.0, "RPBE": 1.0}, "highest_filled_and_lowest_empty_level_from_the_upper_vacuum_eV": {"r²SCAN+rVV10": [-4.58, -2.72], "HSE06+rVV10": [-5.02, -2.63]}, "energy_of_bending_the_sheet_alone_eV": 9.17}, "path": {"about": "From above to below, in r²SCAN+rVV10. Energies count from the landing from above, and the images' include the smearing's entropy.", "steps": [{"minimum_eV": 0.0, "height_A": 2.43, "nearest_neighbours_A": {"B": [2.41, 2.41]}}, {"hop": "climbed", "top_eV": 5.45, "images_height_A": [2.43, 2.44, 2.42, 2.11, -0.33, -2.18, -2.44, -2.4, -2.36], "images_eV": [0.0, 0.17, 0.55, 2.74, 5.45, 2.23, 0.6, 0.36, 0.24], "images_cell_moment_muB": [1.0, 1.0, 1.0, 1.0, 1.0, 1.0, 1.0, 1.0, 1.0]}, {"minimum_eV": 0.24, "height_A": -2.36, "nearest_neighbours_A": {"B": [2.59, 2.59]}}], "crosses_this_far_from_the_axis_A": 0.5, "higher_paths_tops_eV": [6.2]}, "structures": {"about": "Cartesian positions in Å, from r²SCAN+rVV10, of the guest and of 24 of the sheet's atoms about its way.", "cell": [[13.252, 0.0, 0.0], [0.0, 19.331, 0.0], [0.0, 0.0, 14.0]], "empty": ["N 2.84 1.18 1.08", "B 0.93 -3.14 0.40", "B 1.44 0.83 1.02", "B 1.44 -0.83 1.02", "N 0.45 -1.79 0.70", "B 3.67 0.00 1.03", "N 2.84 -1.18 1.08", "B 3.33 -2.42 0.64", "B -0.96 -1.41 0.66", "N -3.78 -1.18 1.08", "B -3.30 -2.42 0.64", "N -1.87 -2.55 0.48", "B -2.95 0.00 1.03", "N -1.51 0.00 0.80", "N -3.78 1.18 1.08", "B -3.30 2.42 0.64", "N -1.87 2.55 0.48", "B -1.41 3.88 0.17", "N 0.45 1.79 0.70", "B -0.96 1.41 0.66", "B 0.93 3.14 0.40", "N 0.00 4.20 0.11", "N 2.35 3.44 0.35", "B 3.33 2.42 0.64"], "landing_from_above": ["Ag 0.77 -0.01 3.29", "N 2.85 1.18 1.14", "B 0.93 -3.13 0.37", "B 1.44 0.84 1.14", "B 1.44 -0.85 1.13", "N 0.45 -1.78 0.70", "B 3.68 0.00 1.07", "N 2.85 -1.18 1.13", "B 3.33 -2.41 0.64", "B -0.96 -1.41 0.66", "N -3.78 -1.18 1.10", "B -3.30 -2.41 0.64", "N -1.87 -2.54 0.46", "B -2.95 0.00 1.05", "N -1.51 0.00 0.82", "N -3.78 1.18 1.11", "B -3.30 2.41 0.65", "N -1.87 2.54 0.47", "B -1.41 3.88 0.16", "N 0.45 1.78 0.71", "B -0.96 1.41 0.67", "B 0.93 3.13 0.39", "N 0.00 4.18 0.09", "N 2.35 3.43 0.35", "B 3.33 2.41 0.65"], "landing_from_below": ["Ag 1.34 0.02 -1.50", "N 2.85 1.17 1.08", "B 0.93 -3.15 0.39", "B 1.45 0.82 0.97", "B 1.45 -0.83 0.95", "N 0.44 -1.81 0.69", "B 3.68 0.00 1.02", "N 2.85 -1.18 1.06", "B 3.33 -2.42 0.62", "B -0.97 -1.41 0.65", "N -3.78 -1.18 1.06", "B -3.30 -2.42 0.62", "N -1.87 -2.55 0.46", "B -2.95 0.00 1.02", "N -1.51 0.00 0.79", "N -3.78 1.17 1.09", "B -3.30 2.42 0.67", "N -1.87 2.55 0.51", "B -1.41 3.89 0.22", "N 0.44 1.80 0.73", "B -0.97 1.41 0.68", "B 0.93 3.16 0.45", "N 0.00 4.21 0.17", "N 2.35 3.45 0.40", "B 3.33 2.42 0.67"], "top_of_the_path": ["Ag -0.09 0.53 0.11", "N 2.84 1.04 1.19", "B 0.90 -3.14 -0.98", "B 1.43 1.03 1.34", "B 1.33 -0.84 -0.42", "N 0.40 -1.78 -0.99", "B 3.57 0.01 0.45", "N 2.73 -1.00 -0.19", "B 3.26 -2.31 -0.46", "B -1.09 -1.47 -1.10", "N -3.87 -1.06 -0.73", "B -3.39 -2.37 -0.97", "N -1.97 -2.61 -1.17", "B -2.94 0.02 -0.50", "N -1.63 -0.15 -0.99", "N -3.62 1.13 0.25", "B -3.19 2.34 0.89", "N -1.82 2.64 1.42", "B -1.36 4.02 1.37", "N 0.61 2.02 2.06", "B -0.79 1.73 1.77", "B 1.07 3.35 1.72", "N 0.06 4.36 1.47", "N 2.48 3.51 1.43", "B 3.40 2.37 1.24"]}, "run_times": ["relaxation with r²SCAN+rVV10 in our DFT code (2 atoms): 4 s on 8 vCPUs (AMD EPYC).", "starting structures, relaxed by the learned potential PET-MAD-S 1.6 (96 atoms): 117 s on 4 vCPUs (AMD EPYC).", "relaxation with r²SCAN+rVV10 in our DFT code (96 atoms): 33 s on 16 vCPUs (AMD EPYC).", "r²SCAN+rVV10 relaxations in our DFT code, with searches for lower electronic states, 8 runs (96 to 97 atoms): 25 to 271 s each on 16 vCPUs (AMD EPYC, Intel Xeon).", "a search for resting places and paths, by the learned potential PET-MAD-S 1.6 (97 atoms): 1,338 s on 8 vCPUs (AMD EPYC).", "r²SCAN+rVV10 climbing elastic band in our DFT code, with a search for lower electronic states at its top, 2 runs (97 atoms): 1,820 to 2,116 s each on 16 vCPUs (AMD EPYC, Intel Xeon).", "single points in our DFT code, with searches for lower electronic states, by r²SCAN+rVV10, rev-vdW-DF2, RPBE, 5 runs (1 to 97 atoms): 39 to 181 s each on 16 vCPUs (AMD EPYC).", "HSE06+rVV10 single point in our DFT code, started from r²SCAN+rVV10's, with searches for lower electronic states, 5 runs (1 to 97 atoms): 16 to 20 s each on one H200.", "single points in our DFT code, with searches for lower electronic states, by r²SCAN+rVV10 (96 atoms): 255 s on 16 vCPUs (AMD EPYC).", "r²SCAN+rVV10 relaxation of the solid metal in our DFT code (1 atoms): 7 s on 8 vCPUs (AMD EPYC)."]}